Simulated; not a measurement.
{"material": "amorphous Hf₀.₆Si₀.₄O₁.₂₂N₀.₅₂ on monolayer WSe₂", "family": "amorphous insulators on monolayer channels", "design": {"channel": "WSe2", "host": "Hf", "guest": "Si", "share": 0.4, "nitrogen": 0.3}, "what": "one periodic stack of amorphous Hf₀.₆Si₀.₄O₁.₂₂N₀.₅₂ and monolayer WSe₂, with two interfaces", "formula": "Hf29W12H8N26O61Se24Si19", "method": "A stack is periodic, with one perfect trigonal prismatic sheet of 12 formula units between the two faces of a film of the insulator. The film was melted and quenched alone by the learned potential PET-MAD, with every mass set to 25 u, and four hydrogens on each face, which extra anions balance (two H₂O in an oxide). Restraints kept it within 21 Å, the anions apart, and each hydrogen on an anion near its face. That potential, with D3's dispersion, laid the sheet on the film and set the stack's height. Then r²SCAN+rVV10 relaxed its atoms for up to about eight steps at Γ, and r²SCAN at one other k-point lined up the sheet and the film's middle by the potentials at their atoms. The insulator's edges are medians over 6 cells of the glass alone, which PET-MAD quenched and r²SCAN relaxed. They are from PBE0 with 1/ε∞ of exact exchange, in one snapshot of PET-MAD's zero-point and 300 K vibrations. The sheet is cut from the 2H crystal, as r²SCAN+rVV10 relaxes that. Its edges are the free sheet's in HSE06, each moved as spin–orbit coupling moves r²SCAN's. The code is our DFT code, but for the crystal, the spin–orbit shifts and the glass's ε∞, which are VASP's.", "check_against_measurements": {"summary": "This method failed its check, against 20 barriers for holes by photoemission on MoS₂ and WS₂ of one or more layers. A change of insulator was 1.31 eV off (root mean square), where 0.5 was allowed and predicting no change gives 1.28. The values were 1.0 eV off, and the worst, one each of TiO₂ and ZnO, 2.5 eV. Three changes of channel on silica were 0.95 eV off, against 0.57. Six conduction edges by internal photoemission were from 0.4 eV too low to 1.4 eV too high. These figures are from before hydrogen was tethered to the anions in the melt. The channel's gap, which the barrier for electrons subtracts, is unchecked, as are the density, the permittivity and the bonds.", "properties": {}}, "caveats": ["The barriers rest on the dipoles of the film's faces, which the potential and the assumed amount of hydrogen set, and the standard errors leave that out. The potential feels no long-range field, and nothing keeps a film unpolarised. So a stack's barriers are for the film's middle, between faces whose own can differ by 2 eV. An insulator that is grown on a sheet may meet it quite differently, and its screening of the sheet's gap isn't included.", "A stack has a gap if r²SCAN gives it over 0.3 eV at its one k-point. The others are averaged in, and the mean is unsound if they are the majority.", "By our own rule, a cell is partly crystallised if its cations' strongest Bragg peak is over half a perfect crystal's. Glassy ones have 0.15 to 0.4 of it, and some lie between.", "The hybrid's gaps of these glasses can miss those of real films by about 2 eV either way. Silica's is 9.9 eV against a measured 8.9 (Afanas'ev and Stesmans, 2000).", "The quick quench leaves defects in some films, such as molecules of water, or silicon with under four anions."], "this_stack": {"electron_barrier_ev": 1.918, "hole_barrier_ev": 1.476, "r2scan_gap_at_one_k_point_ev": 1.636}, "mean_of_all_stacks": {"electron_barrier_ev": 1.407, "hole_barrier_ev": 1.985, "percent_with_a_gap": 100.0}, "partly_crystallised": false, "strongest_bragg_peak_of_the_cations": 0.194, "closest_pair_across_without_hydrogen": {"atoms": "Se–O", "angstrom": 2.94}, "hydrogens_on_no_anion": 0, "quench_ps": 13.8, "structure_from_learned_potential": {"lattice_angstrom": [[11.424, 0.0, 0.0], [-5.712, 9.894, 0.0], [0.0, 0.0, 26.289]], "sites_fractional": [["W", 0.1114, 0.6345, 0.0669], ["Se", 0.7788, 0.3008, 0.0012], ["Se", 0.7804, 0.3035, 0.1287], ["W", 0.2792, 0.9709, 0.067], ["Se", 0.9474, 0.6367, 0.0028], ["Se", 0.9431, 0.6341, 0.1287], ["W", 0.1139, 0.1357, 0.0663], ["Se", 0.7792, 0.8028, 0.0032], ["Se", 0.7798, 0.8021, 0.1299], ["W", 0.2803, 0.4697, 0.0667], ["Se", 0.9465, 0.1341, 0.0036], ["Se", 0.9479, 0.138, 0.1289], ["W", 0.4448, 0.7996, 0.0681], ["Se", 0.1149, 0.4708, 0.0033], ["Se", 0.1117, 0.468, 0.1297], ["W", 0.4464, 0.3026, 0.066], ["Se", 0.1134, 0.9693, 0.0028], ["Se", 0.1121, 0.9692, 0.13], ["W", 0.6125, 0.6358, 0.0665], ["Se", 0.2796, 0.3032, 0.0029], ["Se", 0.2804, 0.3025, 0.1296], ["W", 0.7804, 0.9686, 0.067], ["Se", 0.4459, 0.6364, 0.0034], ["Se", 0.4464, 0.6341, 0.1308], ["W", 0.6121, 0.1368, 0.0662], ["Se", 0.2794, 0.8024, 0.0055], ["Se", 0.278, 0.8027, 0.1302], ["W", 0.7788, 0.4685, 0.0649], ["Se", 0.4453, 0.1351, 0.0028], ["Se", 0.4472, 0.1374, 0.1297], ["W", 0.9463, 0.803, 0.0662], ["Se", 0.6122, 0.4699, 0.0025], ["Se", 0.6138, 0.4687, 0.129], ["W", 0.9469, 0.3031, 0.0653], ["Se", 0.6092, 0.9651, 0.0059], ["Se", 0.6133, 0.9705, 0.1298], ["N", 0.8173, 0.8204, 0.8334], ["N", 0.5657, 0.8127, 0.844], ["O", 0.8308, 0.3958, 0.4988], ["O", 0.6304, 0.6056, 0.5869], ["O", 0.9998, 0.9021, 0.6264], ["Hf", 0.799, 0.5553, 0.7154], ["N", 0.877, 0.2046, 0.8177], ["O", 0.553, 0.4554, 0.3284], ["O", 0.0433, 0.9714, 0.758], ["O", 0.7815, 0.7833, 0.5158], ["Hf", 0.6925, 0.6924, 0.4415], ["Hf", 0.7807, 0.2547, 0.8753], ["Hf", 0.1644, 0.7872, 0.4031], ["Si", 0.0107, 0.2349, 0.8613], ["Hf", 0.7685, 0.9737, 0.8398], ["Si", 0.5972, 0.4608, 0.6063], ["O", 0.2985, 0.7913, 0.7902], ["Hf", 0.943, 0.2528, 0.4032], ["N", 0.7863, 0.155, 0.3506], ["Si", 0.2588, 0.8575, 0.8388], ["O", 0.3584, 0.5463, 0.3289], ["O", 0.1585, 0.327, 0.8383], ["Hf", 0.5073, 0.8488, 0.7701], ["O", 0.4455, 0.2595, 0.4663], ["N", 0.2674, 0.3667, 0.7199], ["N", 0.3034, 0.9573, 0.4507], ["Si", 0.1505, 0.5283, 0.6095], ["Hf", 0.094, 0.0723, 0.5831], ["Hf", 0.4437, 0.0012, 0.6791], ["O", 0.4437, 0.5764, 0.6559], ["Si", 0.2541, 0.3468, 0.4298], ["Si", 0.1328, 0.2833, 0.6743], ["Si", 0.224, 0.5301, 0.3591], ["N", 0.1191, 0.2411, 0.5469], ["O", 0.9179, 0.4147, 0.4078], ["O", 0.6087, 0.459, 0.6702], ["O", 0.5798, 0.6636, 0.381], ["O", 0.8303, 0.7043, 0.3782], ["O", 0.0751, 0.906, 0.3969], ["Si", 0.6241, 0.4123, 0.8226], ["Hf", 0.713, 0.2807, 0.6441], ["O", 0.9901, 0.6388, 0.4428], ["Si", 0.4771, 0.5285, 0.3523], ["Hf", 0.0159, 0.93, 0.8293], ["N", 0.0459, 0.683, 0.3382], ["O", 0.1464, 0.1586, 0.6524], ["O", 0.1295, 0.5335, 0.7566], ["N", 0.9056, 0.1766, 0.4736], ["N", 0.5556, 0.166, 0.398], ["Hf", 0.256, 0.0885, 0.479], ["Hf", 0.6351, 0.3506, 0.5048], ["O", 0.7418, 0.0569, 0.9057], ["O", 0.3687, 0.9162, 0.366], ["Hf", 0.1292, 0.367, 0.7671], ["N", 0.9096, 0.946, 0.3255], ["O", 0.6683, 0.9578, 0.5218], ["O", 0.5395, 0.7225, 0.4716], ["O", 0.967, 0.3019, 0.9057], ["Hf", 0.0349, 0.8686, 0.6967], ["N", 0.4996, 0.175, 0.6411], ["O", 0.8765, 0.0023, 0.5775], ["Si", 0.4425, 0.9132, 0.3123], ["O", 0.2354, 0.9014, 0.6922], ["O", 0.3911, 0.7937, 0.5133], ["O", 0.8702, 0.4945, 0.6548], ["O", 0.0575, 0.9895, 0.5092], ["Hf", 0.8003, 0.1701, 0.7384], ["Si", 0.5377, 0.8597, 0.4867], ["O", 0.5448, 0.9495, 0.4381], ["O", 0.4145, 0.7954, 0.7], ["Si", 0.4373, 0.1861, 0.5832], ["N", 0.8304, 0.898, 0.4234], ["Hf", 0.864, 0.5501, 0.3716], ["O", 0.7611, 0.3205, 0.7208], ["N", 0.5153, 0.0387, 0.754], ["O", 0.2924, 0.5878, 0.5724], ["O", 0.1893, 0.1858, 0.4356], ["Hf", 0.6275, 0.6599, 0.8204], ["Hf", 0.4701, 0.4958, 0.7152], ["N", 0.6586, 0.5239, 0.772], ["O", 0.1462, 0.5383, 0.3079], ["O", 0.5472, 0.859, 0.3157], ["O", 0.3383, 0.0204, 0.8294], ["N", 0.9914, 0.237, 0.7139], ["N", 0.139, 0.385, 0.6263], ["N", 0.5688, 0.492, 0.864], ["O", 0.6467, 0.8247, 0.6211], ["O", 0.5461, 0.0802, 0.3019], ["O", 0.7148, 0.3573, 0.3414], ["O", 0.8291, 0.7256, 0.6866], ["O", 0.4897, 0.9279, 0.613], ["N", 0.1488, 0.373, 0.3897], ["Si", 0.1447, 0.6757, 0.2913], ["Si", 0.926, 0.8737, 0.3794], ["Hf", 0.975, 0.2994, 0.5349], ["O", 0.0093, 0.6907, 0.73], ["N", 0.7934, 0.0421, 0.2419], ["O", 0.3157, 0.8091, 0.886], ["O", 0.5967, 0.1196, 0.8499], ["Hf", 0.6995, 0.0132, 0.596], ["Hf", 0.2982, 0.4009, 0.5595], ["O", 0.2098, 0.6564, 0.648], ["Hf", 0.2903, 0.6106, 0.4768], ["Hf", 0.8815, 0.9866, 0.4916], ["N", 0.4485, 0.3445, 0.5789], ["N", 0.0874, 0.4797, 0.4934], ["Hf", 0.544, 0.3442, 0.3936], ["Hf", 0.4387, 0.7317, 0.6263], ["O", 0.1034, 0.8202, 0.8448], ["O", 0.3935, 0.3998, 0.3951], ["Si", 0.9651, 0.4925, 0.4646], ["N", 0.6834, 0.4894, 0.4391], ["Si", 0.4482, 0.0069, 0.4185], ["O", 0.9863, 0.0782, 0.8654], ["O", 0.7495, 0.3986, 0.847], ["O", 0.0119, 0.5096, 0.5821], ["Hf", 0.8036, 0.7811, 0.5909], ["Si", 0.4924, 0.1129, 0.8063], ["Hf", 0.7499, 0.9821, 0.3146], ["O", 0.7126, 0.9666, 0.7654], ["N", 0.7147, 0.4204, 0.5817], ["O", 0.5052, 0.654, 0.7607], ["O", 0.5112, 0.2635, 0.8006], ["Hf", 0.192, 0.7033, 0.7218], ["N", 0.248, 0.649, 0.4047], ["O", 0.5339, 0.1712, 0.5407], ["O", 0.3021, 0.8095, 0.2819], ["O", 0.912, 0.6817, 0.5792], ["O", 0.8111, 0.2242, 0.5887], ["O", 0.0753, 0.6548, 0.2354], ["N", 0.3159, 0.4444, 0.4839], ["O", 0.6914, 0.0938, 0.6698], ["Si", 0.657, 0.1899, 0.346], ["Si", 0.8842, 0.5372, 0.5942], ["O", 0.2799, 0.0852, 0.5634], ["H", 0.8094, 0.9911, 0.214], ["H", 0.7876, 0.1205, 0.227], ["H", 0.1385, 0.7012, 0.2083], ["H", 0.9754, 0.9668, 0.2965], ["H", 0.5449, 0.466, 0.9009], ["H", 0.497, 0.7935, 0.8722], ["H", 0.292, 0.8171, 0.9208], ["H", 0.6529, 0.003, 0.9204]]}, "structure_after_r2scan": {"lattice_angstrom": [[11.424, 0.0, 0.0], [-5.712, 9.894, 0.0], [0.0, 0.0, 26.289]], "sites_fractional": [["W", 0.0733, 0.593, 0.0674], ["Se", 0.742, 0.2606, 0.002], ["Se", 0.7422, 0.2609, 0.1288], ["W", 0.2422, 0.9294, 0.0669], ["Se", 0.9096, 0.5948, 0.0026], ["Se", 0.9064, 0.5932, 0.1304], ["W", 0.0751, 0.0941, 0.0667], ["Se", 0.7419, 0.7613, 0.003], ["Se", 0.7424, 0.7613, 0.13], ["W", 0.2426, 0.4283, 0.0674], ["Se", 0.9093, 0.0935, 0.003], ["Se", 0.9092, 0.0954, 0.13], ["W", 0.4093, 0.7597, 0.0677], ["Se", 0.0781, 0.43, 0.0038], ["Se", 0.0744, 0.4267, 0.1308], ["W", 0.4089, 0.2608, 0.0664], ["Se", 0.0753, 0.9278, 0.003], ["Se", 0.0746, 0.9273, 0.1304], ["W", 0.5751, 0.5942, 0.0667], ["Se", 0.2416, 0.2616, 0.0032], ["Se", 0.2423, 0.2604, 0.1303], ["W", 0.7423, 0.9283, 0.0667], ["Se", 0.4084, 0.5942, 0.0034], ["Se", 0.4096, 0.5936, 0.1312], ["W", 0.574, 0.0932, 0.0661], ["Se", 0.2415, 0.7602, 0.0049], ["Se", 0.2422, 0.7616, 0.1298], ["W", 0.7421, 0.4285, 0.0658], ["Se", 0.4078, 0.0941, 0.0026], ["Se", 0.4096, 0.0951, 0.1303], ["W", 0.9087, 0.7604, 0.0665], ["Se", 0.5746, 0.428, 0.0028], ["Se", 0.576, 0.4274, 0.1299], ["W", 0.9102, 0.2612, 0.0658], ["Se", 0.5725, 0.9239, 0.0041], ["Se", 0.5762, 0.9288, 0.1307], ["N", 0.8186, 0.8253, 0.8314], ["N", 0.5637, 0.8101, 0.8377], ["O", 0.8434, 0.4028, 0.4976], ["O", 0.6422, 0.6115, 0.5819], ["O", 0.0214, 0.8995, 0.6185], ["Hf", 0.81, 0.5774, 0.709], ["N", 0.8662, 0.203, 0.8193], ["O", 0.5589, 0.4643, 0.3252], ["O", 0.0437, 0.9791, 0.7572], ["O", 0.7945, 0.7935, 0.5117], ["Hf", 0.7115, 0.7042, 0.4397], ["Hf", 0.772, 0.2488, 0.8787], ["Hf", 0.1863, 0.8048, 0.4102], ["Si", 0.0038, 0.2364, 0.8599], ["Hf", 0.7654, 0.9737, 0.8378], ["Si", 0.6039, 0.4658, 0.6017], ["O", 0.3082, 0.8028, 0.787], ["Hf", 0.9735, 0.27, 0.405], ["N", 0.8065, 0.1658, 0.3579], ["Si", 0.2655, 0.8695, 0.8348], ["O", 0.3845, 0.5792, 0.3305], ["O", 0.1503, 0.3383, 0.8374], ["Hf", 0.5115, 0.8515, 0.7641], ["O", 0.4486, 0.2689, 0.4622], ["N", 0.2667, 0.3741, 0.7156], ["N", 0.3218, 0.9682, 0.4606], ["Si", 0.1442, 0.5299, 0.6105], ["Hf", 0.1058, 0.0805, 0.5819], ["Hf", 0.4529, 0.013, 0.6769], ["O", 0.4256, 0.5713, 0.6404], ["Si", 0.2799, 0.3754, 0.4304], ["Si", 0.1217, 0.2811, 0.6746], ["Si", 0.2504, 0.5617, 0.3615], ["N", 0.1393, 0.2543, 0.5482], ["O", 0.9387, 0.4288, 0.407], ["O", 0.6147, 0.4759, 0.6662], ["O", 0.6234, 0.6927, 0.3724], ["O", 0.8718, 0.735, 0.3893], ["O", 0.1066, 0.9441, 0.4131], ["Si", 0.6369, 0.4206, 0.82], ["Hf", 0.7209, 0.2878, 0.6417], ["O", 0.0071, 0.6489, 0.4463], ["Si", 0.5018, 0.5543, 0.3506], ["Hf", 0.0174, 0.9354, 0.8277], ["N", 0.0707, 0.7167, 0.3444], ["O", 0.1232, 0.145, 0.6565], ["O", 0.1365, 0.5485, 0.7517], ["N", 0.9249, 0.1935, 0.4753], ["N", 0.5863, 0.1888, 0.4096], ["Hf", 0.2478, 0.0921, 0.4735], ["Hf", 0.6422, 0.3395, 0.4965], ["O", 0.7263, 0.0452, 0.9059], ["O", 0.3828, 0.9484, 0.3728], ["Hf", 0.1353, 0.3821, 0.7651], ["N", 0.9523, 0.9736, 0.3314], ["O", 0.6927, 0.9725, 0.5214], ["O", 0.5591, 0.736, 0.4665], ["O", 0.9568, 0.2906, 0.9078], ["Hf", 0.0473, 0.8924, 0.692], ["N", 0.5083, 0.1857, 0.639], ["O", 0.8866, 0.0073, 0.5808], ["Si", 0.4613, 0.9401, 0.3213], ["O", 0.2463, 0.9209, 0.6906], ["O", 0.4305, 0.7942, 0.5287], ["O", 0.8719, 0.5041, 0.6503], ["O", 0.0596, 0.0028, 0.5089], ["Hf", 0.7947, 0.1764, 0.7397], ["Si", 0.5595, 0.8666, 0.4896], ["O", 0.55, 0.9548, 0.4445], ["O", 0.4173, 0.8048, 0.6941], ["Si", 0.4428, 0.1919, 0.5805], ["N", 0.8406, 0.9252, 0.4197], ["Hf", 0.8839, 0.568, 0.3757], ["O", 0.7659, 0.3289, 0.7177], ["N", 0.5309, 0.0493, 0.7518], ["O", 0.274, 0.5857, 0.5693], ["O", 0.2013, 0.2128, 0.4324], ["Hf", 0.6346, 0.6621, 0.8139], ["Hf", 0.4643, 0.5076, 0.7018], ["N", 0.6908, 0.5403, 0.7719], ["O", 0.17, 0.5708, 0.3113], ["O", 0.5594, 0.8823, 0.3326], ["O", 0.3415, 0.031, 0.8227], ["N", 0.9909, 0.2454, 0.7174], ["N", 0.125, 0.3826, 0.6266], ["N", 0.5688, 0.495, 0.8581], ["O", 0.6423, 0.8235, 0.6149], ["O", 0.5645, 0.1058, 0.3105], ["O", 0.732, 0.3712, 0.3453], ["O", 0.8368, 0.7465, 0.6797], ["O", 0.5021, 0.9469, 0.6108], ["N", 0.1779, 0.4057, 0.3907], ["Si", 0.167, 0.7089, 0.2966], ["Si", 0.9609, 0.9046, 0.3863], ["Hf", 0.9903, 0.3113, 0.5371], ["O", 0.0177, 0.7112, 0.7236], ["N", 0.7868, 0.0125, 0.2588], ["O", 0.3256, 0.8296, 0.8837], ["O", 0.5911, 0.1199, 0.85], ["Hf", 0.7146, 0.0216, 0.5976], ["Hf", 0.3113, 0.4157, 0.563], ["O", 0.2046, 0.6646, 0.6448], ["Hf", 0.3, 0.6193, 0.4813], ["Hf", 0.8852, 0.0002, 0.4906], ["N", 0.4499, 0.3482, 0.5796], ["N", 0.0992, 0.484, 0.4923], ["Hf", 0.5551, 0.3575, 0.3908], ["Hf", 0.4389, 0.7484, 0.6117], ["O", 0.1089, 0.827, 0.8409], ["O", 0.426, 0.4403, 0.3989], ["Si", 0.979, 0.5, 0.4646], ["N", 0.6995, 0.5015, 0.4351], ["Si", 0.4655, 0.0272, 0.4271], ["O", 0.9863, 0.0824, 0.8627], ["O", 0.7495, 0.3982, 0.851], ["O", 0.0093, 0.5076, 0.5792], ["Hf", 0.8159, 0.7863, 0.5871], ["Si", 0.499, 0.1212, 0.8028], ["Hf", 0.7642, 0.9756, 0.3354], ["O", 0.7165, 0.9688, 0.763], ["N", 0.7152, 0.4183, 0.5773], ["O", 0.5176, 0.6611, 0.7505], ["O", 0.526, 0.2741, 0.7953], ["Hf", 0.1986, 0.7197, 0.7177], ["N", 0.272, 0.6756, 0.4096], ["O", 0.538, 0.174, 0.5383], ["O", 0.3257, 0.8395, 0.2878], ["O", 0.9144, 0.6818, 0.5712], ["O", 0.818, 0.2296, 0.5872], ["O", 0.0919, 0.6901, 0.2419], ["N", 0.3355, 0.4642, 0.4869], ["O", 0.6996, 0.1012, 0.6691], ["Si", 0.6814, 0.2063, 0.3542], ["Si", 0.8831, 0.538, 0.5882], ["O", 0.2859, 0.0908, 0.5613], ["H", 0.8193, 0.9705, 0.2324], ["H", 0.7658, 0.079, 0.2414], ["H", 0.1517, 0.7167, 0.213], ["H", 0.0105, 0.9873, 0.3006], ["H", 0.5397, 0.4661, 0.8944], ["H", 0.4927, 0.7816, 0.8658], ["H", 0.2831, 0.8152, 0.9166], ["H", 0.6298, 0.9916, 0.9117]]}, "definitions": "The barrier for holes is the channel's valence edge less the insulator's, and that for electrons is the insulator's conduction edge less the channel's. By our own rule, the glass's valence edge passes over one filled level for every 20 anions, which in oxides usually puts it 0.2 to 0.7 eV under the highest, and with nitrogen can put it further. Its conduction edge passes over up to as many empty levels that are spread over fewer than ten atoms.", "run_times": ["r²SCAN and HSE06 on the channel in our DFT code, 2 runs (3 to 12 atoms): 24 to 45 s each on 16 vCPUs (AMD EPYC, Intel Xeon).", "melt, quench and vibrations of the glass with PET-MAD, 6 runs (110 atoms): 1,594 to 2,235 s each on 4 vCPUs (AMD EPYC).", "r²SCAN relaxation of the glass in our DFT code, 6 runs (110 atoms): 132 to 493 s each on 16 vCPUs (AMD EPYC, Intel Xeon).", "levels of the glass in our DFT code, once with HSE06 and twice with dielectric-dependent PBE0, 6 runs (110 atoms): 408 to 631 s each on 16 vCPUs (AMD EPYC, Intel Xeon).", "melt and quench of the film with PET-MAD, 16 runs (143 atoms): 850 to 3,036 s each on 4 vCPUs (AMD EPYC, Intel Xeon).", "relaxation of the sheet on the film with PET-MAD and D3, 16 runs (179 atoms): 401 to 699 s each on 4 vCPUs (AMD EPYC).", "r²SCAN+rVV10 relaxation of the stack in our DFT code, 16 runs (179 atoms): 106 to 358 s each on 16 vCPUs (AMD EPYC, Intel Xeon)."]}